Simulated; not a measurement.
{"formula": "MnMoO4", "space_group": "P2/c", "property": "the electronic and static permittivities, Born charges and optical vibrations at Γ", "method": {"name": "the dielectric response, starting from the crystal as relaxed in PBE", "program": "our DFT code", "run_in": "PBE", "as_run": ["Our DFT code calculated the response to a field and the vibrations at Γ by perturbation theory in PBE, for the relaxed crystal, in its magnetic order."], "by_quantity": ["birefringence: PBE, of the electrons alone, at long wavelengths; in size", "refractive index: PBE, of the electrons alone, at long wavelengths"], "in_general": "Perturbation theory gives the electronic permittivity and, except in most magnets, the Born charges. Where it can't take the ground state's functional, another stands in. Harmonic vibrations give the ions' part. Against measurements, r²SCAN's electronic permittivity was typically 5% off (HSE06's 2%), at worst 31% high or 66% low, and the top frequency 3%. Across 120 crystals, r²SCAN's static permittivity was typically 4% off below 20, and 21% above. Our DFT code gives the electrons' response and force constants. A repeat uses VASP. Our own scripts take slopes where runs give only forces or Berry phases, impose symmetry and sum rules, find the modes, and apply Gonze and Lee's formulas.", "caveats": ["In our tests r²SCAN's ε∞ was 7% above measurement in GaAs, but 29% in Cu₂O, whose band edge has d states.", "This is the dense wolframite form. The usual form is in C2/m, and is calculated apart."]}, "notes": ["Our DFT code calculated the response to a field and the vibrations at Γ by perturbation theory in PBE, for the relaxed crystal, in its magnetic order."], "caution": "Some of these results are doubtful; see the notes after them.", "values": {"electronic_permittivity": 12.69, "static_permittivity": 26.6, "refractive_index": 3.562, "birefringence": 0.845, "lowest_optical_vibration_at_Γ_in_cm⁻¹": 102, "highest_vibration_at_Γ_without_the_longitudinal_shift_in_cm⁻¹": 721, "highest_vibration_at_Γ_with_the_longitudinal_shift_in_cm⁻¹": 733}, "structure": {"cell": {"a": 4.732, "b": 5.773, "c": 4.973, "beta": 90.65}, "sites": [["Mn", "2e", 0, 0.1799, 0.25], ["Mo", "2f", 0.5, 0.683, 0.25], ["O", "4g", 0.2418, 0.1246, 0.5967], ["O", "4g", 0.282, 0.3917, 0.0602]], "relaxed_in": "PBE", "starting_structure": "a calculated one from the Materials Project"}, "notes_on_the_results": {"notes": ["Electronic permittivity ε∞, with the ions held: 9.63 along b, and from 12.84 to 15.59 in the plane of a and c, with a mean of 12.69. Well below the gap and above the vibrations, the mean gives a refractive index of 3.562, and the birefringence is 0.845. In PBE, whose gaps are usually too narrow, the least direct gap is only 0.87 eV, so the index and the figures that follow from it may be too large. In our tests r²SCAN's ε∞ was 7% above measurement in GaAs, but 29% in Cu₂O, whose band edge has d states.", "Born charges in e, as means over directions: Mn +2.67 (principal values +2.34, +2.41 and +3.27), Mo +6.64 (principal values +5.56, +6.00 and +8.35), O1 −2.03 (principal values −3.83, −1.34 and −0.92), O2 −2.62 (principal values −4.36, −2.58 and −0.93).", "Static permittivity, with the ions free and the cell held: 18.6 along b, and from 27.9 to 33.4 in the plane of a and c, with a mean of 26.6. Of the 13.9 that the ions add to the mean, 3.61 comes from the vibration at 238 cm⁻¹ (kinetic energy 74% O and 25% Mo), 2.08 from that at 501 cm⁻¹ (82% O and 18% Mo) and 1.45 from that at 203 cm⁻¹ (66% Mn, 23% O and 11% Mo). The lowest vibration that adds 0.1 or more is at 163 cm⁻¹ (57% O and 36% Mn), and adds 1.06. The polar vibrations' mean frequency, weighted by what each adds and taken over inverse squares, is 253 cm⁻¹.", "Optical vibrations at Γ, without the longitudinal shift, run from 102 to 721 cm⁻¹, and number 33. The lowest one's kinetic energy is 64% Mo, 23% Mn and 13% O, and the highest one's 90% O. With the field that a long polar wave brings, the highest frequency in any direction is 733 cm⁻¹, and that vibration's kinetic energy is 79% O and 21% Mo."], "on_the_method": {"caveats": ["In PBE, whose gaps are usually too narrow, the least direct gap is only 0.87 eV, so the index and the figures that follow from it may be too large."]}}, "run_times": {"this_calculation": ["Our DFT code, PBE DFPT Γ-point phonons, permittivity and Born charges with their ground state (24 atoms, 90 k-points, 480-point k-mesh for the field's response in a reduced basis, spin-polarised): 26 min on 16 vCPUs (Intel Xeon)."]}}